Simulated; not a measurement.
{"material": "amorphous Si₆₅Na₃₅ oxide", "nominal_atomic_percent": {"Na": 14.14, "O": 59.6, "Si": 26.26}, "how_its_cells_were_made": "The learned potential PET-MAD-S 1.6 cooled 6 melts of about 99 atoms (starting temperature 3800 to 4200 K) at 84 to 93 K/ps, with its pressure corrected to DFT's, to 45% of their starting temperature, and then to 300 K in a few ps. VASP, in r²SCAN+rVV10 without spin, then relaxed each glass's atoms and volume at 0 K. Springs kept the hot anions from pairing. So fast a quench leaves more disorder than a real glass has, and the composition may really crystallise or unmix.", "cell": "Number 3 of 6. One cell's values scatter about the glass's.", "atoms_in_the_cell": {"Na": 14, "O": 59, "Si": 26}, "structure": {"method": "A learned potential's quench, last relaxed in r²SCAN+rVV10 by our DFT code.", "cubic_cell_side_angstrom": 11.033, "positions_angstrom": {"Na": [[8.32, 6.56, 2.74], [3.39, 2.97, 9.34], [0.69, 2.18, 0.88], [1.88, 5.53, 0.9], [2.8, 10.04, 2.08], [4.22, 10.89, 6.02], [9.46, 9.13, 3.63], [8.85, 7.91, 6.54], [4.98, 7.7, 1.74], [4.95, 2.64, 6.4], [1.16, 9.74, 5.41], [6.21, 10.12, 3.73], [2.49, 8.63, 8.37], [9.39, 3.85, 7.23]], "O": [[4.49, 1.59, 1.34], [9.03, 3.25, 0.06], [0.12, 0.59, 7.12], [3.33, 10.5, 9.48], [6.67, 5.66, 5.35], [10.28, 3.11, 2.81], [2.73, 10.95, 4.13], [7.38, 2.69, 9.49], [3.85, 6.34, 6.41], [6.5, 3.9, 0.82], [10.0, 2.15, 8.88], [6.17, 6.0, 2.47], [1.64, 6.01, 7.83], [9.88, 5.93, 7.51], [7.14, 7.87, 9.13], [11.0, 3.57, 5.28], [2.59, 3.37, 0.43], [3.05, 3.84, 7.08], [5.58, 6.52, 10.74], [2.22, 2.14, 5.39], [0.42, 6.97, 5.67], [5.03, 10.01, 1.75], [6.63, 3.66, 3.48], [0.3, 5.51, 3.43], [10.14, 7.78, 1.96], [7.53, 3.18, 5.84], [6.26, 0.85, 5.26], [9.88, 9.84, 5.64], [0.77, 3.16, 7.47], [8.9, 4.84, 4.25], [1.52, 1.42, 9.27], [5.64, 0.23, 10.44], [8.45, 9.61, 1.19], [8.53, 0.92, 6.77], [3.03, 7.09, 10.88], [4.58, 1.36, 8.15], [7.0, 0.73, 1.56], [9.66, 0.73, 1.96], [8.03, 7.2, 0.5], [2.0, 4.87, 5.23], [4.98, 7.75, 4.54], [3.92, 5.35, 8.94], [6.4, 7.89, 6.7], [2.36, 2.28, 2.78], [1.79, 0.23, 0.59], [8.73, 1.46, 4.26], [0.21, 8.13, 7.97], [8.79, 0.58, 10.58], [5.65, 9.99, 8.15], [4.55, 7.79, 8.75], [9.96, 8.42, 10.32], [3.1, 8.86, 6.18], [9.46, 9.99, 8.25], [4.32, 4.02, 2.29], [0.35, 0.97, 3.88], [7.66, 5.28, 9.84], [2.5, 7.15, 4.15], [0.84, 9.99, 9.48], [7.62, 8.01, 4.39]], "Si": [[1.29, 6.15, 4.58], [10.4, 4.26, 3.96], [7.54, 3.89, 10.65], [8.42, 0.17, 1.07], [5.88, 4.48, 2.25], [0.4, 1.78, 8.18], [3.57, 7.59, 5.37], [3.12, 5.4, 7.5], [6.44, 7.29, 5.15], [10.58, 9.14, 9.05], [9.28, 8.25, 0.75], [10.0, 1.56, 3.3], [7.66, 1.52, 5.51], [3.44, 2.79, 1.64], [4.18, 6.67, 9.91], [7.39, 4.36, 4.71], [5.46, 0.32, 1.02], [5.93, 8.4, 8.16], [1.6, 3.49, 6.06], [1.98, 1.29, 4.01], [9.71, 10.83, 6.85], [8.82, 2.05, 9.95], [7.13, 6.74, 10.3], [1.91, 0.02, 10.09], [0.22, 6.63, 7.3], [4.82, 0.09, 9.04]]}}, "density": {"method": "The volume that VASP's r²SCAN+rVV10 gave after the learned potential's quench.", "known_error": "It was 4% from the measured density (root mean square) in 45 oxide glasses and dense films.", "g_per_cm3": 2.47}, "thermal_conductivity": {"method": "Calculated by the harmonic theory of Allen and Feldman, in r²SCAN+rVV10 without spin, by our plane-wave PAW DFT code. That relaxed the cell's atoms again at its volume, to 0.003 eV/Å, and found its force constants by perturbation theory, at 500 eV and Γ. They were interpolated to 4×4×4 wavevectors, with the long-ranged forces of the Born charges. A mode's diffusivity sums its couplings to the others by the heat flux, and we gave that sum's delta function a Gaussian's standard deviation of 1.3 meV, which is four spacings of the lower half of the modes. The modes have Bose–Einstein statistics, and the structure is frozen at every temperature. Anharmonicity, the long free paths of sound waves, any electrons' heat and a film's interfaces are left out.", "known_error": "It usually reads low, and it failed its check on films. For about 55 bulk oxide glasses at room temperature, it gave a median 0.8 of the measured value, and 0.65 to 1.1 for eight in ten. About a quarter of those were measured as diffusivities, which we multiplied by our own heat capacities. For 19 oxide and nitride films the median was 0.8 too, but that range was 0.5 to 1.6, and it predicted the changes between one laboratory's films no better than assuming none. In–Zn and In–Ga–Zn oxides read 0.45 to 0.75, and no oxide of Hf or Zr could be checked. Other temperatures are nearly unchecked, and the cold values can be much lower still, as Si₃N₄'s was at 100 K.", "at_300_k_w_per_m_k": 0.818, "along_x_y_and_z_at_300_k_w_per_m_k": [0.835, 0.878, 0.741], "by_temperature_w_per_m_k": {"100 K": 0.428, "150 K": 0.583, "200 K": 0.687, "250 K": 0.762, "300 K": 0.818, "400 K": 0.896, "500 K": 0.945, "600 K": 0.978}}, "dielectric_response": {"method": "Perturbation theory in r²SCAN+rVV10 by our DFT code, on a shifted 2×2×2 mesh, with the ions' part from the harmonic modes at Γ. One soft mode can dominate that part in a cell.", "known_error": "These weren't themselves checked against measurements. In 356 oxide cells both constants were a median 2% above those of a method in VASP, whose static constant erred by about 25% against measured oxides. That one was 1.6 to 1.8 times too high for five of nine films with much La or Zr, and only 0.4 to 0.6 of the four highest measured constants, those of Nb₂O₅, SrTa₂O₆, LaLuO₃ and a bismuth borate.", "electronic_dielectric_constant": 2.28, "static_dielectric_constant": 5.76, "mean_born_charges_e": {"Na": 1.07, "O": -1.61, "Si": 3.08}}, "run_times": ["r²SCAN+rVV10 relaxation, perturbation theory with a field and Allen–Feldman sums in our DFT code (99 atoms): 389 s on 16 vCPUs (AMD EPYC)."]}